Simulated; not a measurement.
{"formula": "Rb2K3Br5", "space_group": "C2/m", "property": "effective masses", "method": {"name": "r²SCAN+rVV10 without spin–orbit coupling or phonons, as the bare bands' conductivity masses, averaged over each edge's carriers at 300 K", "program": "The DFT code and BoltzTraP2 26.3.1", "known_error": "We have no test on bands as narrow as its holes', whose masses depend strongly on the functional, and whose real carriers often hop as small polarons, while in our tests the electrons' masses of 12 semiconductors were 8% off HSE06's."}, "notes": ["A carrier's mass is the harmonic mean over directions.", "The distance to the next band is the least at one k-point, among the states within 0.1 eV of the edge.", "The remaining notes are on the crystal's structure and ground state.", "The gap of a halide in r²SCAN+rVV10 is typically 25 to 35% too narrow, by our tests."], "values": {"electron_mass_mₑ": 0.41, "electron_masses_by_direction_mₑ": {"along b": 0.39, "along a": 0.42, "normal to the ab plane": 0.43}, "electron_density_of_states_mass_mₑ": 0.4, "effective_density_of_conduction_states_at_300_K_per_cm3": 6.5e+18, "conduction_bottom_at": "Γ", "distance_to_the_next_conduction_band_eV": 1.39, "hole_mass_mₑ": 4.6, "hole_masses_by_direction_mₑ": {"at 17° from the normal to the ab plane": 2.4, "at 17° from a": 6.8, "along b": 12}, "hole_density_of_states_mass_mₑ": 5.9, "effective_density_of_valence_states_at_300_K_per_cm3": 3.6e+20, "valence_top_at": "Γ", "distance_to_the_next_valence_band_eV": 0.0}, "structure": {"cell": {"a": 16.996, "b": 4.536, "c": 12.125, "beta": 126.5}, "sites": [["Rb", "4i", 0.1704, 0, 0.7689], ["K", "2a", 0, 0, 0], ["K", "4i", 0.3863, 0, 0.6266], ["Br", "2d", 0, 0.5, 0.5], ["Br", "4i", 0.2069, 0, 0.3028], ["Br", "4i", 0.4018, 0, 0.0837]], "relaxed_in": "r²SCAN+rVV10", "starting_structure": "a calculated one from the Alexandria database"}, "ground_state": {"method": "r²SCAN+rVV10", "program": "dft", "energy_above_hull_meV_per_atom": 44, "magnetic_order": "none"}, "run_times": {"this_property": ["r²SCAN+rVV10 single point with band energies, 6 runs (10 atoms, 30 k-points): from 5 s (bands at 43 k-points) to 12 s (bands at 203 k-points) on 16 vCPUs, summing to 48 s.", "BoltzTraP2, band interpolation and Boltzmann transport (10 atoms, 10 bands, 479 irreducible k-points): 15 s on 4 vCPUs (AMD EPYC).", "Together these used 14 vCPU-minutes."]}}